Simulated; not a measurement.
{"formula": "Rh3Te4", "space_group": "C2/m", "property": "surface energy and work function", "of": {"face": "(1 0 0)", "terminations": ["Rh, with Te at 1.39 Å beneath it as cut", "Te, with Te at 0.14 Å and Rh at 1.29 Å beneath it as cut"]}, "method": {"name": "r²SCAN on a slab", "program": "dft", "known_error": "In our r²SCAN tests, work functions were 0.2 eV too low on average and up to 0.7 (37 faces of 16 crystals), and five elements' mean surface energies within 21% of measurement; compounds' are untested."}, "notes": ["The surface stress is rough: in our test on one face of a metal, it went from 0.8 to 1.9 N/m with the mesh and the thickness.", "The cut breaks 11.0 Rh–Te (2.69 to 2.72 Å) and 3.7 Rh–Rh (3.03 Å) bonds per nm², for the two new faces together.", "The slab's two sides differ, so its energy and stress are their means, and any pair of numbers is in the order of the terminations.", "The slab is bare and stoichiometric. A learned potential (PET-OMat) chose its cut and starting positions, from which r²SCAN relaxed it, with its middle held. A reconstruction may have been missed, and no other thickness was tried.", "The values leave out spin–orbit coupling."], "structure": {"cell": {"a": 13.037, "b": 3.973, "c": 6.873, "beta": 119.13}, "sites": [["Rh", "2a", 0, 0, 0], ["Rh", "4i", 0.2648, 0, 0.2817], ["Te", "4i", 0.1217, 0, 0.4532], ["Te", "4i", 0.3661, 0, 0.021]], "relaxed_in": "r²SCAN", "starting_structure": "a calculated one from the Materials Project", "slab": {"atoms": 21, "thickness_A": 17.1, "surface_cell": {"a": 3.97, "b": 6.87, "gamma": 90.0}}}, "values": {"mean_surface_energy_J_per_m2": 0.64, "work_function_eV": [4.63, 5.0], "mean_tensile_surface_stress_averaged_over_directions_N_per_m": 0.7, "outer_atoms_move_out_from_slab_middle_A": [{"Rh": -0.25}, {"Te": -0.09}]}, "ground_state": {"method": "r²SCAN", "program": "dft", "energy_above_hull_meV_per_atom": 0, "magnetic_order": "none"}, "notes_on_the_results": {"notes": ["Another cut of this face gives 0.64 J/m²."]}, "run_times": {"this_property": ["The learned potential PET-OMat, first guess at the structure, which DFT may not use (7 atoms): 9 s on 4 vCPUs (AMD EPYC).", "The learned potential PET-OMat, screening and relaxations of candidate slabs, 3 runs (at most 112 atoms): from 43 s (1 face) to 4.6 min (16 faces) on 16 vCPUs (AMD EPYC), summing to 6.2 min.", "r²SCAN relaxation in a fixed cell, 5 runs (cell with vacuum): from 51 s (21 atoms, 60 k-points, 4 steps) to 2.5 min (42 atoms, 30 k-points, 8 steps) on 16 vCPUs (AMD EPYC), summing to 7.8 min.", "r²SCAN single point, 10 runs: from 26 s (7 atoms, 1,232 k-points) to 97 s (42 atoms, 70 k-points, cell with vacuum) on 16 vCPUs (AMD EPYC), summing to 9.0 min.", "Together these used 6.1 vCPU-hours.", "These runs were for 5 cuts of its faces together."]}}